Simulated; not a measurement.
{"pair": "He–Sc", "atomic_numbers": [2, 21], "series": ["Short-range repulsion between He and another atom", "Short-range repulsion between Sc and another atom"], "about": "The energy of two neutral atoms as they're pushed together, over that of the separate atoms in the same method. It sets how an ion scatters and slows in plasma etching, sputtering and implantation. Each value is that of the lowest electronic state found with the nuclei at rest. A real collision can be too fast to stay in that state, and can eject electrons, and in a solid the neighbours change the last few eV.", "method": "All-electron calculations in PySCF, spin-unrestricted, with scalar relativity (spin-free X2C), Gaussian nuclei, density fitting and no spin–orbit coupling. The basis is Dyall's uncontracted all-electron triple-zeta one, to which we added even-tempered diffuse functions, and d and f functions in its gaps. It has no counterpoise correction. Of the functionals, r²SCAN is the main one, and only ωB97M-V has a term for dispersion.", "search": "At each distance r²SCAN searched the spins and the numbers of filled σ, π, δ and φ orbitals, in the like double-zeta basis, with real orbitals and the symmetry C2v. It moved one electron at a time, tried the neighbouring distances' configurations and orbitals, and tried opposite spins on the two atoms. The other methods ranked up to twelve of its configurations within 2 eV of its lowest, in that basis. Its own lowest few and each of theirs were then run in the triple-zeta basis, where each method gives its lowest. They all start from r²SCAN's orbitals, so they can miss a state that it puts higher or lacks, as where Hartree–Fock would part the two spins further, or slide into another of the same symmetry. No solution's stability was tested, so one may be a saddle point, and too high. For each free atom, up to eight within 2 eV were run in every method. A d-block atom was also run from every high-spin filling of its s and d orbitals, and of their hybrids. Under about 100 eV, Hartree–Fock then made a like search of its own for the pair, and gives the lower of its two results. MP2 and CCSD(T) weren't run on that search's states.", "correlated_methods": "CCSD(T) is unrestricted MP2 in the triple-zeta basis, plus the difference between CCSD(T) and MP2 in the double-zeta one, without its highest empty orbitals. For the pair it's the lowest over the configurations that are lowest in r²SCAN, ωB97M-V or MP2. A run with an amplitude over 0.6 has broken down, and isn't counted, for the pair or for an atom. CCSD(T) also needs the same Hartree–Fock determinant in both bases. So under 100 eV it isn't given where a jump in the difference between their MP2 correlation energies suggests otherwise, as at about 0.2% of points. MP2 and CCSD(T) correlate all 23 electrons.", "formulas": "ZBL, Kr–C and Molière aren't calculations of this pair. They're the general screened Coulomb formulas that simulators of sputtering and implantation use, with the last two on Firsov's screening length, as in SDTrimSP's manual (Mutzke et al., report IPP 2019-02).", "numerical_checks": "A sample of 89 pairs was searched again, about twice as widely. Atoms with open d shells are the hardest to search, and there is one such atom in 39 of those pairs, and two in 14. Of the sample's 1845 distances, the second search was over 0.05 eV lower at 5 (at worst by 0.08 eV, for Mg–La at 2.2 Å, or 4% of its energy of 2.11 eV), and the first at 4 (at worst by 0.12 eV, for Br–Zr at 2 Å, or 7.1% of its energy of -1.67 eV). At 24 test geometries of 12 pairs, a much finer grid, exact integrals on the same density, and dropping fewer nearly dependent functions each moved r²SCAN's repulsion by at most 0.004 eV, and at most 0.7%.", "lab_check": "This sort of pair hasn't been checked against measurements, which we have only for pairs of noble gases. Pairs of noble gases missed our check against 26 curves of 14 pairs, which were fitted to the scattering of fast beams between 1954 and 1974, and mostly come from one review (Leonas, Sov. Phys. Usp. 15, 266 (1973)). At the middles of those curves, from 0.4 to 78 eV, r²SCAN's closest approach is off by a mean 5.4% (the mark was 5%, the signed mean is +3.7% and the worst 13%), CCSD(T)'s by 5.4% and the ZBL formula's by 9.7%. In its changes between pairs, of a mean 0.61 Å, r²SCAN is off by 21% (the mark was a third), with the right sign in 219 of the 222 over 0.1 Å.", "free_atoms_in_r²SCAN": {"He": {"spin": 0, "highest_filled_level_eV": -16.54}, "Sc": {"spin": 1, "highest_filled_level_eV": -3.69}}, "energies_eV": [{"distance_Å": 0.05, "r²SCAN": 8561.0, "LDA": 8560.3, "PBE0": 8561.4, "ωB97M-V": 8562.9, "Hartree–Fock": 8564.8, "MP2": 8562.7, "CCSD(T)": 8563.2, "ZBL": 8489.9, "Kr–C": 8736.8, "Molière": 8314.3}, {"distance_Å": 0.07, "r²SCAN": 5457.0, "LDA": 5456.0, "PBE0": 5457.3, "ωB97M-V": 5458.8, "Hartree–Fock": 5460.6, "MP2": 5458.3, "CCSD(T)": 5458.8, "ZBL": 5374.1, "Kr–C": 5553.4, "Molière": 5282.2}, {"distance_Å": 0.1, "r²SCAN": 3251.2, "LDA": 3250.1, "PBE0": 3251.4, "ωB97M-V": 3252.6, "Hartree–Fock": 3254.4, "MP2": 3252.1, "CCSD(T)": 3252.6, "ZBL": 3185.9, "Kr–C": 3303.9, "Molière": 3150.5}, {"distance_Å": 0.125, "r²SCAN": 2301.9, "LDA": 2300.5, "PBE0": 2301.9, "ωB97M-V": 2303.0, "Hartree–Fock": 2304.8, "MP2": 2302.6, "CCSD(T)": 2303.1, "ZBL": 2242.2, "Kr–C": 2331.2, "Molière": 2227.6}, {"distance_Å": 0.15, "r²SCAN": 1717.3, "LDA": 1715.1, "PBE0": 1717.0, "ωB97M-V": 1717.9, "Hartree–Fock": 1720.9, "MP2": 1717.7, "CCSD(T)": 1718.1, "ZBL": 1655.3, "Kr–C": 1726.6, "Molière": 1652.4}, {"distance_Å": 0.2, "r²SCAN": 1057.0, "LDA": 1054.5, "PBE0": 1056.8, "ωB97M-V": 1057.7, "Hartree–Fock": 1060.7, "MP2": 1057.7, "CCSD(T)": 1058.2, "ZBL": 989.4, "Kr–C": 1042.4, "Molière": 1000.2}, {"distance_Å": 0.25, "r²SCAN": 699.7, "LDA": 697.4, "PBE0": 699.6, "ωB97M-V": 700.4, "Hartree–Fock": 703.2, "MP2": 700.6, "CCSD(T)": 701.1, "ZBL": 640.3, "Kr–C": 684.2, "Molière": 659.9}, {"distance_Å": 0.3, "r²SCAN": 479.2, "LDA": 477.3, "PBE0": 479.2, "ωB97M-V": 479.8, "Hartree–Fock": 482.3, "MP2": 480.0, "CCSD(T)": 480.4, "ZBL": 436.6, "Kr–C": 474.3, "Molière": 462.0}, {"distance_Å": 0.35, "r²SCAN": 335.7, "LDA": 334.1, "PBE0": 335.7, "ωB97M-V": 336.2, "Hartree–Fock": 338.3, "MP2": 336.4, "CCSD(T)": 336.8, "ZBL": 309.3, "Kr–C": 341.7, "Molière": 337.9}, {"distance_Å": 0.4, "r²SCAN": 240.2, "LDA": 238.7, "PBE0": 240.2, "ωB97M-V": 240.7, "Hartree–Fock": 242.5, "MP2": 240.8, "CCSD(T)": 241.1, "ZBL": 225.6, "Kr–C": 253.2, "Molière": 255.5}, {"distance_Å": 0.45, "r²SCAN": 175.7, "LDA": 174.3, "PBE0": 175.6, "ωB97M-V": 176.1, "Hartree–Fock": 177.8, "MP2": 176.2, "CCSD(T)": 176.6, "ZBL": 168.4, "Kr–C": 191.9, "Molière": 198.2}, {"distance_Å": 0.5, "r²SCAN": 131.5, "LDA": 130.1, "PBE0": 131.4, "ωB97M-V": 131.9, "Hartree–Fock": 133.5, "MP2": 132.0, "CCSD(T)": 132.3, "ZBL": 128.3, "Kr–C": 148.0, "Molière": 156.9}, {"distance_Å": 0.6, "r²SCAN": 78.86, "LDA": 77.57, "PBE0": 78.79, "ωB97M-V": 79.26, "Hartree–Fock": 80.68, "MP2": 79.45, "CCSD(T)": 79.5, "ZBL": 77.99, "Kr–C": 91.89, "Molière": 102.7}, {"distance_Å": 0.7, "r²SCAN": 51.03, "LDA": 49.71, "PBE0": 50.88, "ωB97M-V": 51.06, "Hartree–Fock": 52.59, "MP2": 51.29, "CCSD(T)": 51.37, "ZBL": 49.82, "Kr–C": 59.61, "Molière": 70.15}, {"distance_Å": 0.8, "r²SCAN": 34.4, "LDA": 32.97, "PBE0": 34.16, "ωB97M-V": 34.39, "Hartree–Fock": 36.01, "MP2": 34.64, "CCSD(T)": 34.74, "ZBL": 33.04, "Kr–C": 40.03, "Molière": 49.26}, {"distance_Å": 0.9, "r²SCAN": 23.41, "LDA": 22.07, "PBE0": 23.21, "ωB97M-V": 23.46, "Hartree–Fock": 25.02, "MP2": 23.7, "CCSD(T)": 23.81, "ZBL": 22.56, "Kr–C": 27.63, "Molière": 35.28}, {"distance_Å": 1.0, "r²SCAN": 15.85, "LDA": 14.64, "PBE0": 15.68, "ωB97M-V": 15.91, "Hartree–Fock": 17.29, "MP2": 16.14, "CCSD(T)": 16.22, "ZBL": 15.76, "Kr–C": 19.52, "Molière": 25.64}, {"distance_Å": 1.1, "r²SCAN": 10.61, "LDA": 9.552, "PBE0": 10.47, "ωB97M-V": 10.68, "Hartree–Fock": 11.82, "MP2": 10.88, "CCSD(T)": 10.93, "ZBL": 11.23, "Kr–C": 14.05, "Molière": 18.85}, {"distance_Å": 1.2, "r²SCAN": 7.044, "LDA": 6.129, "PBE0": 6.937, "ωB97M-V": 7.117, "Hartree–Fock": 8.035, "MP2": 7.288, "CCSD(T)": 7.306, "ZBL": 8.122, "Kr–C": 10.27, "Molière": 13.97}, {"distance_Å": 1.3, "r²SCAN": 4.659, "LDA": 3.879, "PBE0": 4.585, "ωB97M-V": 4.735, "Hartree–Fock": 5.475, "MP2": 4.886, "CCSD(T)": 4.883, "ZBL": 5.957, "Kr–C": 7.61, "Molière": 10.44}, {"distance_Å": 1.4, "r²SCAN": 3.095, "LDA": 2.434, "PBE0": 3.053, "ωB97M-V": 3.175, "Hartree–Fock": 3.775, "MP2": 3.312, "CCSD(T)": 3.294, "ZBL": 4.421, "Kr–C": 5.699, "Molière": 7.844}, {"distance_Å": 1.5, "r²SCAN": 2.085, "LDA": 1.531, "PBE0": 2.072, "ωB97M-V": 2.17, "Hartree–Fock": 2.661, "MP2": 2.298, "CCSD(T)": 2.267, "ZBL": 3.317, "Kr–C": 4.308, "Molière": 5.926}, {"distance_Å": 1.6, "r²SCAN": 1.441, "LDA": 0.981, "PBE0": 1.451, "ωB97M-V": 1.532, "Hartree–Fock": 1.937, "MP2": 1.651, "CCSD(T)": 1.612, "ZBL": 2.513, "Kr–C": 3.281, "Molière": 4.497}, {"distance_Å": 1.8, "r²SCAN": 0.775, "LDA": 0.467, "PBE0": 0.815, "ωB97M-V": 0.872, "Hartree–Fock": 1.153, "MP2": 0.97, "CCSD(T)": 0.927, "ZBL": 1.481, "Kr–C": 1.939, "Molière": 2.619}, {"distance_Å": 2.0, "r²SCAN": 0.499, "LDA": 0.297, "PBE0": 0.546, "ωB97M-V": 0.59, "Hartree–Fock": 0.791, "MP2": 0.663, "CCSD(T)": 0.626, "ZBL": 0.901, "Kr–C": 1.167, "Molière": 1.545}, {"distance_Å": 2.2, "r²SCAN": 0.361, "LDA": 0.224, "PBE0": 0.401, "ωB97M-V": 0.436, "Hartree–Fock": 0.587, "MP2": 0.487, "CCSD(T)": 0.46, "ZBL": 0.564, "Kr–C": 0.713, "Molière": 0.92}, {"distance_Å": 2.4, "r²SCAN": 0.272, "LDA": 0.17, "PBE0": 0.297, "ωB97M-V": 0.323, "Hartree–Fock": 0.444, "MP2": 0.361, "CCSD(T)": 0.343, "ZBL": 0.362, "Kr–C": 0.44, "Molière": 0.553}, {"distance_Å": 2.6, "r²SCAN": 0.205, "LDA": 0.119, "PBE0": 0.214, "ωB97M-V": 0.231, "Hartree–Fock": 0.332, "MP2": 0.261, "CCSD(T)": 0.25, "ZBL": 0.238, "Kr–C": 0.274, "Molière": 0.334}, {"distance_Å": 2.8, "r²SCAN": 0.151, "LDA": 0.076, "PBE0": 0.149, "ωB97M-V": 0.158, "Hartree–Fock": 0.243, "MP2": 0.183, "CCSD(T)": 0.177, "ZBL": 0.159, "Kr–C": 0.172, "Molière": 0.203}, {"distance_Å": 3.0, "r²SCAN": 0.109, "LDA": 0.044, "PBE0": 0.099, "ωB97M-V": 0.104, "Hartree–Fock": 0.174, "MP2": 0.124, "CCSD(T)": 0.121, "ZBL": 0.108, "Kr–C": 0.108, "Molière": 0.124}, {"distance_Å": 3.25, "r²SCAN": 0.072, "LDA": 0.017, "PBE0": 0.056, "ωB97M-V": 0.058, "Hartree–Fock": 0.112, "MP2": 0.073, "CCSD(T)": 0.072, "ZBL": 0.068, "Kr–C": 0.061, "Molière": 0.068}, {"distance_Å": 3.5, "r²SCAN": 0.046, "LDA": 0.003, "PBE0": 0.03, "ωB97M-V": 0.03, "Hartree–Fock": 0.071, "MP2": 0.041, "CCSD(T)": 0.041, "ZBL": 0.043, "Kr–C": 0.035, "Molière": 0.037}], "closest_approach": {"about": "The turning point of a head-on collision with that energy in the centre-of-mass frame, by interpolating each method's energies.", "values": [{"energy_eV": 1, "distance_Å": {"r²SCAN": 1.711, "LDA": 1.595, "PBE0": 1.722, "ωB97M-V": 1.745, "Hartree–Fock": 1.869, "MP2": 1.786, "CCSD(T)": 1.768, "ZBL": 1.957, "Kr–C": 2.062, "Molière": 2.168}, "formulas'_errors_in_%_of_r²SCAN's_distance": {"ZBL": 14.4, "Kr–C": 20.5, "Molière": 26.7}, "of_the_methods_but_Hartree–Fock": {"spread_in_%_of_r²SCAN's_distance": 11.2, "against_ZBL": "all stop the atoms closer together"}}, {"energy_eV": 3, "distance_Å": {"r²SCAN": 1.408, "LDA": 1.355, "PBE0": 1.404, "ωB97M-V": 1.415, "Hartree–Fock": 1.465, "MP2": 1.426, "CCSD(T)": 1.424, "ZBL": 1.536, "Kr–C": 1.633, "Molière": 1.749}, "formulas'_errors_in_%_of_r²SCAN's_distance": {"ZBL": 9.1, "Kr–C": 16.0, "Molière": 24.3}, "of_the_methods_but_Hartree–Fock": {"spread_in_%_of_r²SCAN's_distance": 5.1, "against_ZBL": "all stop the atoms closer together"}}, {"energy_eV": 10, "distance_Å": {"r²SCAN": 1.115, "LDA": 1.089, "PBE0": 1.111, "ωB97M-V": 1.116, "Hartree–Fock": 1.143, "MP2": 1.121, "CCSD(T)": 1.122, "ZBL": 1.135, "Kr–C": 1.209, "Molière": 1.315}, "formulas'_errors_in_%_of_r²SCAN's_distance": {"ZBL": 1.8, "Kr–C": 8.4, "Molière": 18.0}, "of_the_methods_but_Hartree–Fock": {"spread_in_%_of_r²SCAN's_distance": 2.9, "against_ZBL": "all stop the atoms closer together"}}, {"energy_eV": 30, "distance_Å": {"r²SCAN": 0.835, "LDA": 0.823, "PBE0": 0.833, "ωB97M-V": 0.836, "Hartree–Fock": 0.85, "MP2": 0.838, "CCSD(T)": 0.839, "ZBL": 0.825, "Kr–C": 0.877, "Molière": 0.95}, "formulas'_errors_in_%_of_r²SCAN's_distance": {"ZBL": -1.3, "Kr–C": 5.0, "Molière": 13.7}, "of_the_methods_but_Hartree–Fock": {"spread_in_%_of_r²SCAN's_distance": 1.8, "against_ZBL": "they disagree on the sign"}}, {"energy_eV": 100, "distance_Å": {"r²SCAN": 0.551, "LDA": 0.549, "PBE0": 0.551, "ωB97M-V": 0.552, "Hartree–Fock": 0.555, "MP2": 0.553, "CCSD(T)": 0.553, "ZBL": 0.549, "Kr–C": 0.581, "Molière": 0.607}, "formulas'_errors_in_%_of_r²SCAN's_distance": {"ZBL": -0.5, "Kr–C": 5.5, "Molière": 10.0}, "of_the_methods_but_Hartree–Fock": {"spread_in_%_of_r²SCAN's_distance": 0.7, "against_ZBL": "all stop the atoms farther apart"}}, {"energy_eV": 300, "distance_Å": {"r²SCAN": 0.3665, "LDA": 0.3657, "PBE0": 0.3664, "ωB97M-V": 0.3667, "Hartree–Fock": 0.3677, "MP2": 0.3668, "CCSD(T)": 0.367, "ZBL": 0.3546, "Kr–C": 0.3712, "Molière": 0.3706}, "formulas'_errors_in_%_of_r²SCAN's_distance": {"ZBL": -3.2, "Kr–C": 1.3, "Molière": 1.1}, "of_the_methods_but_Hartree–Fock": {"spread_in_%_of_r²SCAN's_distance": 0.3, "against_ZBL": "all stop the atoms farther apart"}}, {"energy_eV": 1000, "distance_Å": {"r²SCAN": 0.2063, "LDA": 0.2061, "PBE0": 0.2063, "ωB97M-V": 0.2064, "Hartree–Fock": 0.2068, "MP2": 0.2064, "CCSD(T)": 0.2065, "ZBL": 0.1989, "Kr–C": 0.2046, "Molière": 0.2}, "formulas'_errors_in_%_of_r²SCAN's_distance": {"ZBL": -3.6, "Kr–C": -0.9, "Molière": -3.1}, "of_the_methods_but_Hartree–Fock": {"spread_in_%_of_r²SCAN's_distance": 0.2, "against_ZBL": "all stop the atoms farther apart"}}, {"energy_eV": 3000, "distance_Å": {"r²SCAN": 0.1055, "LDA": 0.1054, "PBE0": 0.1055, "ωB97M-V": 0.1055, "Hartree–Fock": 0.1055, "MP2": 0.1055, "CCSD(T)": 0.1055, "ZBL": 0.104, "Kr–C": 0.1065, "Molière": 0.1033}, "formulas'_errors_in_%_of_r²SCAN's_distance": {"ZBL": -1.4, "Kr–C": 1.0, "Molière": -2.1}, "of_the_methods_but_Hartree–Fock": {"spread_in_%_of_r²SCAN's_distance": 0.1, "against_ZBL": "all stop the atoms farther apart"}}]}, "momentum_transfer_cross_section": {"about": "The classical scattering integral of 1 − cos θ over the impact area, at that energy in the centre-of-mass frame, by our own quadrature. A calculated curve counts only where it's positive, so the pair's attraction is left out. The nuclear stopping is the energy that the moving atom loses to one at rest, integrated over the impact area, and so is that area times half its loss in a head-on collision. It's for the elements' mean masses, and leaves out electronic stopping.", "values": [{"energy_eV": 100, "area_Å²": {"r²SCAN": 1.28, "LDA": 1.26, "PBE0": 1.27, "ωB97M-V": 1.28, "Hartree–Fock": 1.3, "MP2": 1.28, "CCSD(T)": 1.28, "ZBL": 1.25, "Kr–C": 1.41, "Molière": 1.6}, "formulas'_errors_in_%_of_r²SCAN's_area": {"ZBL": -2.0, "Kr–C": 10.7, "Molière": 25.5}, "nuclear_stopping": {"He on Sc": {"energy_in_the_laboratory_eV": 109, "eV_Å²": {"r²SCAN": 20.9, "ZBL": 20.5}}, "Sc on He": {"energy_in_the_laboratory_eV": 1223, "eV_Å²": {"r²SCAN": 235.0, "ZBL": 230.0}}}}, {"energy_eV": 300, "area_Å²": {"r²SCAN": 0.579, "LDA": 0.576, "PBE0": 0.578, "ωB97M-V": 0.58, "Hartree–Fock": 0.584, "MP2": 0.58, "CCSD(T)": 0.581, "ZBL": 0.557, "Kr–C": 0.619, "Molière": 0.647}, "formulas'_errors_in_%_of_r²SCAN's_area": {"ZBL": -3.7, "Kr–C": 7.0, "Molière": 11.7}, "nuclear_stopping": {"He on Sc": {"energy_in_the_laboratory_eV": 327, "eV_Å²": {"r²SCAN": 28.4, "ZBL": 27.3}}, "Sc on He": {"energy_in_the_laboratory_eV": 3670, "eV_Å²": {"r²SCAN": 319.0, "ZBL": 307.0}}}}, {"energy_eV": 1000, "area_Å²": {"r²SCAN": 0.211, "LDA": 0.21, "PBE0": 0.211, "ωB97M-V": 0.211, "Hartree–Fock": 0.212, "MP2": 0.211, "CCSD(T)": 0.211, "ZBL": 0.195, "Kr–C": 0.21, "Molière": 0.205}, "formulas'_errors_in_%_of_r²SCAN's_area": {"ZBL": -7.7, "Kr–C": -0.6, "Molière": -2.9}, "nuclear_stopping": {"He on Sc": {"energy_in_the_laboratory_eV": 1089, "eV_Å²": {"r²SCAN": 34.5, "ZBL": 31.9}}, "Sc on He": {"energy_in_the_laboratory_eV": 12232, "eV_Å²": {"r²SCAN": 388.0, "ZBL": 358.0}}}}, {"energy_eV": 3000, "area_Å²": {"r²SCAN": 0.0647, "LDA": 0.0646, "PBE0": 0.0647, "ωB97M-V": 0.0647, "Hartree–Fock": 0.0649, "MP2": 0.0647, "CCSD(T)": 0.0647, "ZBL": 0.0614, "Kr–C": 0.0648, "Molière": 0.0617}, "formulas'_errors_in_%_of_r²SCAN's_area": {"ZBL": -5.1, "Kr–C": 0.2, "Molière": -4.6}, "nuclear_stopping": {"He on Sc": {"energy_in_the_laboratory_eV": 3267, "eV_Å²": {"r²SCAN": 31.7, "ZBL": 30.1}}, "Sc on He": {"energy_in_the_laboratory_eV": 36695, "eV_Å²": {"r²SCAN": 356.0, "ZBL": 338.0}}}}]}, "electronic_states": {"about": "In r²SCAN. The screening is the energy as a share of the bare nuclei's repulsion. The spin is the excess of electrons with one spin over those with the other, or 2S. Where S² is well over S(S + 1), the determinant mixes several spin states, and its spin needn't be the true ground state's. Other methods' spins are given where their lowest configuration's differs. A dipole is positive if the second atom's end is. The next configuration's energy is over the lowest's, and is given only where one that was run lies within 1 eV. It has to differ in its numbers of σ, π, δ or φ electrons, or of doubly filled orbitals.", "values": [{"distance_Å": 0.05, "screening": 0.708, "electrons": "12 σ, 10 π, 1 δ", "spin": 5, "S²": 8.75, "highest_filled_level_eV": -3.31, "dipole_D": 0.69, "next_configuration_eV": 0.36, "starts_tried": 19}, {"distance_Å": 0.07, "screening": 0.632, "electrons": "12 σ, 10 π, 1 δ", "spin": 5, "S²": 8.75, "highest_filled_level_eV": -3.65, "dipole_D": 1.0, "next_configuration_eV": 0.66, "starts_tried": 21}, {"distance_Å": 0.1, "screening": 0.538, "electrons": "12 σ, 10 π, 1 δ", "spin": 5, "S²": 8.75, "highest_filled_level_eV": -3.52, "dipole_D": 1.1, "starts_tried": 17}, {"distance_Å": 0.125, "screening": 0.476, "electrons": "12 σ, 10 π, 1 δ", "spin": 5, "S²": 8.75, "highest_filled_level_eV": -3.28, "dipole_D": 1.03, "next_configuration_eV": 0.62, "starts_tried": 19}, {"distance_Å": 0.15, "screening": 0.426, "electrons": "13 σ, 10 π", "spin": 3, "S²": 3.75, "highest_filled_level_eV": -3.39, "dipole_D": 0.54, "next_configuration_eV": 0.58, "starts_tried": 16}, {"distance_Å": 0.2, "screening": 0.35, "electrons": "13 σ, 10 π", "spin": 3, "S²": 3.75, "highest_filled_level_eV": -3.34, "dipole_D": 0.36, "starts_tried": 16}, {"distance_Å": 0.25, "screening": 0.289, "electrons": "13 σ, 10 π", "spin": 3, "S²": 3.75, "highest_filled_level_eV": -3.46, "dipole_D": 0.25, "starts_tried": 15}, {"distance_Å": 0.3, "screening": 0.238, "electrons": "13 σ, 10 π", "spin": 3, "S²": 3.75, "highest_filled_level_eV": -3.51, "dipole_D": 0.21, "starts_tried": 15}, {"distance_Å": 0.35, "screening": 0.194, "electrons": "13 σ, 10 π", "spin": 3, "S²": 3.75, "highest_filled_level_eV": -3.49, "dipole_D": 0.25, "starts_tried": 15}, {"distance_Å": 0.4, "screening": 0.159, "electrons": "13 σ, 10 π", "spin": 3, "S²": 3.75, "highest_filled_level_eV": -3.53, "dipole_D": 0.39, "starts_tried": 15}, {"distance_Å": 0.45, "screening": 0.131, "electrons": "13 σ, 10 π", "spin": 3, "S²": 3.75, "highest_filled_level_eV": -3.54, "dipole_D": 0.59, "starts_tried": 15}, {"distance_Å": 0.5, "screening": 0.109, "electrons": "13 σ, 10 π", "spin": 3, "S²": 3.75, "highest_filled_level_eV": -3.35, "dipole_D": 0.84, "starts_tried": 15}, {"distance_Å": 0.6, "screening": 0.0782, "electrons": "13 σ, 10 π", "spin": 3, "S²": 3.75, "highest_filled_level_eV": -2.9, "dipole_D": 1.39, "spin_in_other_methods": {"ωB97M-V": 1, "Hartree–Fock": 1, "CCSD(T)": 1}, "next_configuration_eV": 0.63, "starts_tried": 15}, {"distance_Å": 0.7, "screening": 0.0591, "electrons": "13 σ, 10 π", "spin": 3, "S²": 3.75, "highest_filled_level_eV": -2.62, "dipole_D": 2.02, "spin_in_other_methods": {"LDA": 1, "PBE0": 1, "ωB97M-V": 1, "Hartree–Fock": 1, "MP2": 1, "CCSD(T)": 1}, "next_configuration_eV": 0.16, "starts_tried": 18}, {"distance_Å": 0.8, "screening": 0.0455, "electrons": "14 σ, 9 π", "spin": 1, "S²": 0.77, "highest_filled_level_eV": -4.12, "dipole_D": 2.67, "next_configuration_eV": 0.02, "starts_tried": 17}, {"distance_Å": 0.9, "screening": 0.0348, "electrons": "14 σ, 9 π", "spin": 1, "S²": 0.77, "highest_filled_level_eV": -4.01, "dipole_D": 2.25, "next_configuration_eV": 0.07, "starts_tried": 18}, {"distance_Å": 1.0, "screening": 0.0262, "electrons": "14 σ, 9 π", "spin": 1, "S²": 0.81, "highest_filled_level_eV": -3.91, "dipole_D": 1.61, "next_configuration_eV": 0.08, "starts_tried": 18}, {"distance_Å": 1.1, "screening": 0.0193, "electrons": "14 σ, 9 π", "spin": 1, "S²": 0.89, "highest_filled_level_eV": -3.83, "dipole_D": 0.93, "next_configuration_eV": 0.09, "starts_tried": 18}, {"distance_Å": 1.2, "screening": 0.014, "electrons": "14 σ, 9 π", "spin": 1, "S²": 1.0, "highest_filled_level_eV": -3.78, "dipole_D": 0.31, "next_configuration_eV": 0.09, "starts_tried": 19}, {"distance_Å": 1.3, "screening": 0.01, "electrons": "14 σ, 9 π", "spin": 1, "S²": 1.08, "highest_filled_level_eV": -3.69, "dipole_D": -0.22, "next_configuration_eV": 0.11, "starts_tried": 19}, {"distance_Å": 1.4, "screening": 0.00716, "electrons": "14 σ, 9 π", "spin": 1, "S²": 1.15, "highest_filled_level_eV": -3.6, "dipole_D": -0.67, "next_configuration_eV": 0.12, "starts_tried": 19}, {"distance_Å": 1.5, "screening": 0.00517, "electrons": "14 σ, 9 π", "spin": 1, "S²": 1.2, "highest_filled_level_eV": -3.54, "dipole_D": -1.04, "next_configuration_eV": 0.14, "starts_tried": 20}, {"distance_Å": 1.6, "screening": 0.00381, "electrons": "14 σ, 9 π", "spin": 1, "S²": 1.24, "highest_filled_level_eV": -3.5, "dipole_D": -1.33, "next_configuration_eV": 0.16, "starts_tried": 20}, {"distance_Å": 1.8, "screening": 0.00231, "electrons": "14 σ, 9 π", "spin": 1, "S²": 1.28, "highest_filled_level_eV": -3.47, "dipole_D": -1.66, "next_configuration_eV": 0.2, "starts_tried": 21}, {"distance_Å": 2.0, "screening": 0.00165, "electrons": "14 σ, 9 π", "spin": 1, "S²": 1.29, "highest_filled_level_eV": -3.47, "dipole_D": -1.76, "next_configuration_eV": 0.17, "starts_tried": 19}, {"distance_Å": 2.2, "screening": 0.00131, "electrons": "14 σ, 9 π", "spin": 1, "S²": 1.29, "highest_filled_level_eV": -3.5, "dipole_D": -1.67, "next_configuration_eV": 0.15, "starts_tried": 19}, {"distance_Å": 2.4, "screening": 0.00108, "electrons": "14 σ, 9 π", "spin": 1, "S²": 1.27, "highest_filled_level_eV": -3.53, "dipole_D": -1.46, "next_configuration_eV": 0.13, "starts_tried": 19}, {"distance_Å": 2.6, "screening": 0.000879, "electrons": "14 σ, 9 π", "spin": 1, "S²": 1.26, "highest_filled_level_eV": -3.55, "dipole_D": -1.22, "next_configuration_eV": 0.11, "starts_tried": 19}, {"distance_Å": 2.8, "screening": 0.000699, "electrons": "14 σ, 9 π", "spin": 1, "S²": 1.24, "highest_filled_level_eV": -3.58, "dipole_D": -0.98, "next_configuration_eV": 0.08, "starts_tried": 20}, {"distance_Å": 3.0, "screening": 0.000542, "electrons": "14 σ, 9 π", "spin": 1, "S²": 1.23, "highest_filled_level_eV": -3.6, "dipole_D": -0.76, "next_configuration_eV": 0.05, "starts_tried": 20}, {"distance_Å": 3.25, "screening": 0.000385, "electrons": "14 σ, 9 π", "spin": 1, "S²": 1.22, "highest_filled_level_eV": -3.63, "dipole_D": -0.54, "next_configuration_eV": 0.03, "starts_tried": 20}, {"distance_Å": 3.5, "screening": 0.000267, "electrons": "14 σ, 9 π", "spin": 1, "S²": 1.21, "highest_filled_level_eV": -3.65, "dipole_D": -0.38, "next_configuration_eV": 0.02, "starts_tried": 20}]}, "convergence_with_the_basis": [{"distance_Å": 0.1, "r²SCAN_eV": {"double_zeta": 3253.6, "triple_zeta": 3251.2, "quadruple_zeta": 3250.8}, "triple_over_quadruple_in_%": 0.0}, {"distance_Å": 0.35, "r²SCAN_eV": {"double_zeta": 337.4, "triple_zeta": 335.7, "quadruple_zeta": 335.4}, "triple_over_quadruple_in_%": 0.1}, {"distance_Å": 0.8, "r²SCAN_eV": {"double_zeta": 35.01, "triple_zeta": 34.4, "quadruple_zeta": 34.36}, "triple_over_quadruple_in_%": 0.1}, {"distance_Å": 1.4, "r²SCAN_eV": {"double_zeta": 3.128, "triple_zeta": 3.095, "quadruple_zeta": 3.094}, "triple_over_quadruple_in_%": 0.0}], "against_VASP": {"about": "How close VASP's PAW files can come. These are other runs than those above: r²SCAN without spin and with Fermi smearing of 0.3 eV, for the pair and its atoms, so that both codes treat spin and occupations alike. The values are free energies. VASP had its PBE-made files, a cubic box of 11 Å and the stated cutoff. Its error is against PySCF with all electrons, and includes those of its frozen cores, its overlapping spheres, its cutoff and its box, and that of PySCF's basis. The box's reached 3.5% in tests with Cs, at 3 eV. VASP's error is given as a percentage only where the all-electron repulsion is over 3 eV. A null is a run that didn't converge or finish, as VASP's may not where its spheres overlap far.", "values": [{"distance_Å": 0.4, "all_electrons_eV": 241.3, "VASP_eV": {"He and Sc at 400 eV": 134.4, "He and Sc_sv at 400 eV": 312.4, "He_GW and Sc_sv_GW at 900 eV": 270.7}, "error_in_%": {"He and Sc at 400 eV": -44.3, "He and Sc_sv at 400 eV": 29.5, "He_GW and Sc_sv_GW at 900 eV": 12.2}}, {"distance_Å": 0.45, "all_electrons_eV": 176.7, "VASP_eV": {"He and Sc at 400 eV": 114.5, "He and Sc_sv at 400 eV": 241.9, "He_GW and Sc_sv_GW at 900 eV": 201.5}, "error_in_%": {"He and Sc at 400 eV": -35.2, "He and Sc_sv at 400 eV": 36.9, "He_GW and Sc_sv_GW at 900 eV": 14.0}}, {"distance_Å": 0.5, "all_electrons_eV": 132.5, "VASP_eV": {"He and Sc at 400 eV": 98.99, "He and Sc_sv at 400 eV": 189.1, "He_GW and Sc_sv_GW at 900 eV": 150.4}, "error_in_%": {"He and Sc at 400 eV": -25.3, "He and Sc_sv at 400 eV": 42.8, "He_GW and Sc_sv_GW at 900 eV": 13.5}}, {"distance_Å": 0.6, "all_electrons_eV": 79.49, "VASP_eV": {"He and Sc at 400 eV": 75.19, "He and Sc_sv at 400 eV": 117.4, "He_GW and Sc_sv_GW at 900 eV": 87.06}, "error_in_%": {"He and Sc at 400 eV": -5.4, "He and Sc_sv at 400 eV": 47.7, "He_GW and Sc_sv_GW at 900 eV": 9.5}}, {"distance_Å": 0.7, "all_electrons_eV": 51.28, "VASP_eV": {"He and Sc at 400 eV": 55.7, "He and Sc_sv at 400 eV": 72.71, "He_GW and Sc_sv_GW at 900 eV": 54.56}, "error_in_%": {"He and Sc at 400 eV": 8.6, "He and Sc_sv at 400 eV": 41.8, "He_GW and Sc_sv_GW at 900 eV": 6.4}}, {"distance_Å": 0.8, "all_electrons_eV": 34.49, "VASP_eV": {"He and Sc at 400 eV": 39.14, "He and Sc_sv at 400 eV": 44.33, "He_GW and Sc_sv_GW at 900 eV": 35.75}, "error_in_%": {"He and Sc at 400 eV": 13.5, "He and Sc_sv at 400 eV": 28.5, "He_GW and Sc_sv_GW at 900 eV": 3.7}}, {"distance_Å": 0.9, "all_electrons_eV": 23.48, "VASP_eV": {"He and Sc at 400 eV": 26.14, "He and Sc_sv at 400 eV": 27.05, "He_GW and Sc_sv_GW at 900 eV": 23.86}, "error_in_%": {"He and Sc at 400 eV": 11.3, "He and Sc_sv at 400 eV": 15.2, "He_GW and Sc_sv_GW at 900 eV": 1.6}}, {"distance_Å": 1.0, "all_electrons_eV": 15.9, "VASP_eV": {"He and Sc at 400 eV": 16.93, "He and Sc_sv at 400 eV": 16.97, "He_GW and Sc_sv_GW at 900 eV": 15.99}, "error_in_%": {"He and Sc at 400 eV": 6.5, "He and Sc_sv at 400 eV": 6.7, "He_GW and Sc_sv_GW at 900 eV": 0.6}}, {"distance_Å": 1.1, "all_electrons_eV": 10.65, "VASP_eV": {"He and Sc at 400 eV": 10.93, "He and Sc_sv at 400 eV": 11.0, "He_GW and Sc_sv_GW at 900 eV": 10.68}, "error_in_%": {"He and Sc at 400 eV": 2.6, "He and Sc_sv at 400 eV": 3.3, "He_GW and Sc_sv_GW at 900 eV": 0.2}}, {"distance_Å": 1.2, "all_electrons_eV": 7.072, "VASP_eV": {"He and Sc at 400 eV": 7.154, "He and Sc_sv at 400 eV": 7.253, "He_GW and Sc_sv_GW at 900 eV": 7.082}, "error_in_%": {"He and Sc at 400 eV": 1.2, "He and Sc_sv at 400 eV": 2.6, "He_GW and Sc_sv_GW at 900 eV": 0.1}}, {"distance_Å": 1.3, "all_electrons_eV": 4.681, "VASP_eV": {"He and Sc at 400 eV": 4.738, "He and Sc_sv at 400 eV": 4.803, "He_GW and Sc_sv_GW at 900 eV": 4.683}, "error_in_%": {"He and Sc at 400 eV": 1.2, "He and Sc_sv at 400 eV": 2.6, "He_GW and Sc_sv_GW at 900 eV": 0.1}}, {"distance_Å": 1.4, "all_electrons_eV": 3.113, "VASP_eV": {"He and Sc at 400 eV": 3.143, "He and Sc_sv at 400 eV": 3.197, "He_GW and Sc_sv_GW at 900 eV": 3.111}, "error_in_%": {"He and Sc at 400 eV": 1.0, "He and Sc_sv at 400 eV": 2.7, "He_GW and Sc_sv_GW at 900 eV": -0.1}}, {"distance_Å": 1.5, "all_electrons_eV": 2.103, "VASP_eV": {"He and Sc at 400 eV": 2.091, "He and Sc_sv at 400 eV": 2.161, "He_GW and Sc_sv_GW at 900 eV": 2.099}}, {"distance_Å": 1.6, "all_electrons_eV": 1.462, "VASP_eV": {"He and Sc at 400 eV": 1.416, "He and Sc_sv at 400 eV": 1.5, "He_GW and Sc_sv_GW at 900 eV": 1.457}}]}, "run_times": ["a free atom's levels in PySCF, in r²SCAN and then Hartree–Fock, to choose its frozen core, 2 runs (1 atoms): 2 to 15 s each on 16 vCPUs (AMD EPYC).", "all-electron runs of a free atom in PySCF: a search of its configurations in r²SCAN, and then LDA, PBE0, ωB97M-V, Hartree–Fock, MP2 and CCSD(T), 2 runs (1 atoms): 6 to 141 s each on 16 vCPUs (AMD EPYC).", "all-electron runs of the pair at each distance in PySCF: a search of its configurations in r²SCAN, and then LDA, PBE0, ωB97M-V, Hartree–Fock, MP2 and CCSD(T) (2 atoms): 1,499 s on 16 vCPUs (AMD EPYC).", "a search of the pair's configurations, in all-electron Hartree–Fock in PySCF (2 atoms): 202 s on 16 vCPUs (AMD EPYC).", "all-electron runs of a free atom in PySCF, from each high-spin filling of its s and d orbitals: r²SCAN, LDA, PBE0, ωB97M-V, Hartree–Fock, MP2 and CCSD(T) (1 atoms): 102 s on 16 vCPUs (AMD EPYC).", "all-electron r²SCAN single points without spin in PySCF, of the pair and its atoms (2 atoms): 30 s on 16 vCPUs (AMD EPYC)."]}